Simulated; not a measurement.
{"material": "amorphous Al₀.₆Mg₀.₄O₁.₃ on 4H-SiC", "family": "amorphous insulators on GaN and silicon carbide", "design": {"channel": "4H-SiC", "host": "Al", "guest": "Mg", "share": 0.4, "nitrogen": 0}, "what": "band alignment of amorphous Al₀.₆Mg₀.₄O₁.₃ on 4H-SiC(0001)", "method": "The line-up is the mean of 10 stacks in r²SCAN, and the insulator's edges are the median of 6 vibrating cells in dielectric-dependent PBE0. All were quenched with the learned potential PET-MAD. The channel's edges are HSE06's, with spin–orbit coupling. The code is our DFT code, but for the channel's lattice and spin–orbit shift and the permittivity, which are VASP's. The interfaces are abrupt, with no interlayer. A stack has a gap if r²SCAN gives it over 0.3 eV at its one k-point. The others are averaged in, and the barriers are unsound if they are the majority. The optical permittivity is from r²SCAN in VASP.", "check_against_measurements": {"summary": "Barriers for holes were compared with 18 photoemission values from three groups, mostly of simple oxides on GaN. A change of insulator within one group's values was 0.63 eV off, against 1.03 eV for predicting no change, but among the metal oxides alone it was hardly better than predicting no change. Barriers for electrons failed the same check (1.6 eV off, no better than no change), and oxynitrides, the interface's own dipole and the other properties are unchecked.", "properties": {"barrier for holes": {"bar": "missed, with an error in a change of 0.63 eV, where 0.5 was allowed and predicting no change gives 1.03", "least_change_taken_as_resolved": "0.65 eV"}}, "failed": {"barrier for electrons": "an error in a change of 1.63 eV, against a bar of 0.50 and 1.60 for predicting no change"}}, "known_limit": "Against 12 measured cases on GaN and SiC, ten of this method's conduction edges were within about 0.8 eV, as often high as low. MgO's was about 3 eV too low, and that of an oxide of Al and Ti 1.5 eV too high. So a change in the barrier for electrons between insulators was no better than predicting none.", "caveats": ["By our own rule, a cell is partly crystallised if its cations' strongest Bragg peak is over half a perfect crystal's. Glassy ones have 0.15 to 0.4 of it, and some lie between.", "The hybrid's gaps of these glasses can miss those of real films by about 2 eV either way. Silica's is 9.9 eV against a measured 8.9 (Afanas'ev and Stesmans, 2000), and MgO's barriers on GaN are 2.3 eV for holes and 0.1 for electrons, against a measured 1.2 and 2.8 (Supardan and colleagues, 2019)."], "against_photoemission": "This very pair wasn't compared. In the check's Al₂O₃ on 4H-SiC, the insulator's conduction edge over the channel's valence edge is 0.82 eV below one group's measured value, and the barrier for holes is 0.71 eV above one group's measured value. This design may miss by another amount.", "percent_of_stacks_with_a_gap": 100.0, "channel_gap_ev": 3.137, "values": {"electron_barrier_ev": 0.951, "hole_barrier_ev": 2.764, "insulator_gap_ev": 6.853, "density_g_cm3": 2.862, "optical_permittivity": 2.675}, "standard_errors_of_sampling": {"electron_barrier_ev": 0.131, "hole_barrier_ev": 0.107, "insulator_gap_ev": 0.092, "density_g_cm3": 0.029, "optical_permittivity": 0.014}, "partly_crystallised_but_counted_with_the_rest": {"stacks": "0 of 10", "cells_of_the_glass": "0 of 6"}, "definitions": "The barrier for holes is the channel's valence edge less the insulator's, and that for electrons is the insulator's conduction edge less the channel's. By our own rule, the glass's valence edge passes over one filled level for every 20 anions, which in oxides usually puts it 0.2 to 0.7 eV under the highest, and with nitrogen can put it further. Its conduction edge passes over up to as many empty levels that are spread over fewer than ten atoms.", "run_times": ["r²SCAN and HSE06 on the channel's crystal in our DFT code (8 atoms): 8 s on 16 vCPUs (Intel Xeon).", "melt, quench and vibrations of the glass with PET-MAD, 6 runs (131 atoms): 1,795 to 3,274 s each on 4 vCPUs (AMD EPYC, Intel Xeon).", "r²SCAN relaxation of the glass in our DFT code, 6 runs (131 atoms): 74 to 202 s each on 16 vCPUs (AMD EPYC, Intel Xeon).", "levels of the glass in our DFT code, once with HSE06 and twice with dielectric-dependent PBE0, 6 runs (131 atoms): 227 to 406 s each on 16 vCPUs (AMD EPYC).", "melt and quench of the insulator on the channel with PET-MAD, 10 runs (295 atoms): 1,283 to 3,358 s each on 16 vCPUs (AMD EPYC).", "r²SCAN relaxation of the stack in our DFT code, 10 runs (391 atoms): 166 to 356 s each on 16 vCPUs (Intel Xeon)."]}